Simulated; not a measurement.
{"formula": "La2Rh3Ir3B4", "space_group": "P2/m", "property": "Mössbauer parameters", "of": {"nucleus": "193Ir"}, "method": {"name": "r²SCAN", "program": "dft", "known_error": "These runs use's own PAW data, which differ from the ground state's."}, "notes": ["Spin–orbit coupling is left out, which can move the gradients at and beside Ir. In our tests it moved some heavy elements' by next to nothing, and Bi's in Bi₂Se₃ by over half.", "Where the asymmetry is near 1, the signs and Vzz's axis say little."], "structure": {"cell": {"a": 5.532, "b": 3.122, "c": 9.565, "beta": 90.06}, "sites": [["La", "2m", 0.2485, 0, 0.7507], ["Rh", "1b", 0, 0.5, 0], ["Rh", "1e", 0.5, 0.5, 0], ["Rh", "1f", 0, 0.5, 0.5], ["Ir", "1h", 0.5, 0.5, 0.5], ["Ir", "2n", 0.2505, 0.5, 0.2494], ["B", "2m", 0.2501, 0, 0.0845], ["B", "2m", 0.2506, 0, 0.4167]], "relaxed_in": "r²SCAN", "starting_structure": "a guess, made by putting other elements into another crystal's structure, and relaxing or resizing it with learned potentials"}, "values": {"sites": {"Ir1": {"isomer_shift_mm_per_s": 0.18, "quadrupole_splitting_mm_per_s": 2.19, "Vzz_1e21_V_per_m2": 12.3, "asymmetry": 0.99}, "Ir2": {"isomer_shift_mm_per_s": 0.26, "quadrupole_splitting_mm_per_s": -2.45, "Vzz_1e21_V_per_m2": -14.3, "asymmetry": 0.84, "Vzz_axis": "at 45° to its shortest bond (to B)"}}, "mean_isomer_shift_mm_per_s": 0.23}, "ground_state": {"method": "r²SCAN", "program": "dft", "energy_above_hull_meV_per_atom": 47, "magnetic_order": "none"}, "notes_on_the_results": {"notes": ["The parameters are for atoms at rest. Velocities are for the γ ray of 73 keV. The splitting has the sign of eQVzz, for the ground level's tabulated quadrupole moment Q of +751 mb (Stone, IAEA, INDC(NDS)-0833, 2021). A site's number counts its element's sites in the structure's order.", "At Ir1 the asymmetry is so near 1 that the quadrupole splitting and Vzz have no sign.", "By Löwdin's projections in the DFT code, Ir1's d orbitals hold 7.83 electrons, and dxy + dx²−y² − (dxz + dyz)/2 − dz² is +0.26, with z along the axis of Vzz; Ir2's d orbitals hold 7.83 electrons, and dxy + dx²−y² − (dxz + dyz)/2 − dz² is +0.26, with z along the axis of Vzz. These counts move charge from anions to cations, so they compare only between sites with like neighbours, and to about 0.03 electron. A positive imbalance makes Vzz more positive, but uneven p orbitals, which aren't counted, often outweigh it.", "The isomer shift is against Ir metal, from the density at the nucleus by a straight line that is fitted to the measured shifts of 7 sites. So few sites make the known error itself unsure, and five of them are complex ions, which we calculated in salts of our own choice."]}, "run_times": {"this_property": ["r²SCAN single point with electric field gradients (12 atoms, 1,120 k-points): 1.9 min on 4 vCPUs (Intel Xeon).", "r²SCAN single point with electric field gradients on a coarser k-mesh as a check (12 atoms, 546 k-points): 44 s on 4 vCPUs (Intel Xeon).", "r²SCAN single point (12 atoms, 546 k-points): 11 s on 16 vCPUs (AMD EPYC).", "Together these used 13 vCPU-minutes."]}}